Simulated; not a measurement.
{"formula": "BaIn4Te7", "space_group": "Pmn2_1", "property": "relaxed structure and formation energy", "method": {"name": "r²SCAN+rVV10", "program": "dft", "known_error": "On compounds with a large volume per atom in our tests, it missed measured formation enthalpies by 0.06 eV per atom and volumes by 1.7% on average. Its competing phases and elements may have used any of our builds. Put on one zero, their energies agreed within 0.13 meV per atom in nine of ten, but about one magnetic run in fifty ended in another state."}, "notes": ["The values with spin–orbit coupling rest on a further run, with no atom moved. All the others leave it out.", "The hull is built from a list of measured and predicted phases of these elements, in the same method. Most of those were relaxed by a learned potential and then loosely by DFT, which in a few left the potential's cell as it was.", "A label such as In1 counts that element's sites, in the structure's order.", "The formation energy is relative to bcc Ba, fcc In and trigonal Te.", "Our list of phases has no other structure of this formula, so none was compared.", "Without spin–orbit coupling, a narrow gap in r²SCAN+rVV10 of a compound of Sb, Te, Hg or Tl can be too wide as well as too narrow.", "With spin–orbit coupling a gap in r²SCAN+rVV10 is usually too narrow, so it needn't be nearer the real one than the gap without."], "caution": "Some of these results are doubtful; see the notes after them.", "values": {"formation_energy_eV_per_atom": -0.69, "energy_above_hull_meV_per_atom": 45, "cohesive_energy_eV_per_atom": 3.22, "band_gap_eV": 1.2, "gap_is_direct": false, "least_direct_gap_eV": 1.21, "density_g_per_cm3": 5.55, "volume_Å3_per_atom": 37.16, "magnetic_order": "none", "formation_energy_with_spin_orbit_eV_per_atom": -0.685, "band_gap_with_spin_orbit_eV": 1.03, "least_direct_gap_with_spin_orbit_eV": 1.03, "dimensions_of_bonding": 3, "is_polar": true, "nearest_neighbours_Å": {"In–Te": 2.76, "Ba–Te": 3.62}, "neighbours": {"Ba": "8 Te at 3.62 to 4.28 Å [4 more Te at 4.62 to 4.65 Å]", "In1 and In2": "4 Te at 2.76 to 2.85 Å [InTe₄ tetrahedron, angles 99 to 129°]", "Te1": "2 In at 2.79 Å (98° apart) and 2 Ba at 3.62 and 4.28 Å", "Te2 and Te3": "2 In at 2.76 to 2.79 Å (98 to 101° apart) and 1 Ba at 3.68 to 3.76 Å", "Te4": "3 In (2 at 2.84 and 1 at 2.85 Å) and 1 Ba at 4.12 Å"}, "lowest_mixture_of_other_formulas": [{"formula": "BaIn2Te4", "space_group": "Cccm", "share_of_atoms": 0.583, "formation_energy_eV_per_atom": -0.959, "structure_is_from": "the Materials Project"}, {"formula": "In2Te3", "space_group": "Cc", "share_of_atoms": 0.417, "formation_energy_eV_per_atom": -0.42, "structure_is_from": "our own calculations"}], "energy_above_that_mixture_meV_per_atom": 45}, "structure": {"cell": {"a": 17.36, "b": 7.34, "c": 6.999}, "sites": [["Ba", "2a", 0, 0.1164, 0], ["In", "4b", 0.1216, 0.6575, 0.3063], ["In", "4b", 0.25, 0.8256, 0.8152], ["Te", "2a", 0, 0.8678, 0.447], ["Te", "4b", 0.1064, 0.6917, 0.9112], ["Te", "4b", 0.1067, 0.2989, 0.4261], ["Te", "4b", 0.2322, 0.1991, 0.9113]], "relaxed_in": "r²SCAN+rVV10", "before_relaxation": {"source": "a calculated one from the Alexandria database", "space_group": "Pmn2_1", "cell": {"a": 17.612, "b": 7.488, "c": 7.233}, "sites": [["Ba", "2a", 0, 0.1052, 0], ["In", "4b", 0.1215, 0.6554, 0.2734], ["In", "4b", 0.2496, 0.8298, 0.7831], ["Te", "2a", 0, 0.8584, 0.4224], ["Te", "4b", 0.1065, 0.7004, 0.8869], ["Te", "4b", 0.1072, 0.2972, 0.389], ["Te", "4b", 0.2344, 0.1989, 0.8859]]}}, "notes_on_the_results": {"notes": ["DFT reaches this structure both by itself and after a learned potential has taken the relaxation's first steps. No distortion of lower symmetry was looked for, except any that an order of spins or orbitals brings, so the crystal may be unstable against one.", "Through its 8 Te, Ba shares edges with 6 In, and corners with 2 Ba and 6 In. Through its 4 Te, In1 shares an edge with 1 Ba, and corners with 3 Ba and 5 In (In–Te–In 98 to 101°). Through its 4 Te, In2 shares edges with 2 Ba, and corners with 6 In (In–Te–In 98 to 101°).", "No moments survive from a start with parallel spins.", "The band gap is indirect, from a point near k = (0.33, 0, 0) to Γ. At their nearest, the two edges' k-points lie 0.12 Å⁻¹ apart. The least direct gap lies at Γ. Here k is in the reciprocal axes of the conventional cell.", "Its band edges weren't searched for again with spin–orbit coupling, so its gap with that may be too wide."]}, "run_times": {"relaxation_and_ground_state": ["The learned potential PET-MAD, first guess at the structure, which DFT may not use (24 atoms): 20 s on 4 vCPUs (AMD EPYC).", "r²SCAN+rVV10 single point, 2 runs (24 atoms, 12 k-points, spin-polarised): 30 to 33 s each on 16 vCPUs (AMD EPYC).", "r²SCAN+rVV10 single point (24 atoms, 8 k-points): 12 s on 4 vCPUs (AMD EPYC 9R45).", "r²SCAN+rVV10 relaxation, 2 runs (24 atoms): 49 s (8 k-points, 6 steps) and 55 s (12 k-points, 7 steps) on 4 vCPUs.", "r²SCAN+rVV10 relaxation (24 atoms, 48 k-points, 2 steps): 40 s on 16 vCPUs (AMD EPYC).", "r²SCAN+rVV10 single point with band energies (24 atoms, 12 k-points, bands at 33 k-points): 25 s on 16 vCPUs (AMD EPYC).", "r²SCAN+rVV10 single point with band energies, 2 runs (24 atoms, 12 k-points): 51 s (bands at 8 k-points) and 59 s (bands at 14 k-points) on 4 vCPUs.", "r²SCAN+rVV10+SOC single point with band energies (24 atoms, 8 k-points, bands at 15 k-points): 67 s on 16 vCPUs (AMD EPYC).", "Together these used 68 vCPU-minutes."]}}